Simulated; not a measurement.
{"formula": "Cs3Rb(SeO3)2", "space_group": "P-3m1", "property": "Bader charges", "method": {"name": "r²SCAN+rVV10, with Bader's analysis of the density", "program": "our DFT code", "known_error": "In our tests on over 100 crystals, our DFT code's and VASP's mean charges of an element differed by 0.01 e in the median, and by about 0.3 e at most, in perchlorates, where our DFT code's match a calculation with all the electrons."}, "notes": ["A Bader charge is not an oxidation state: in a salt it's usually smaller, and in an alloy it also counts how the atoms share the space.", "Our own script averages the atoms' charges, and gives any maximum of the density on a bond between two like atoms of a non-metal or metalloid to those atoms.", "The remaining notes are on the crystal's structure and ground state.", "The gap in r²SCAN+rVV10 is typically 20 to 30% too narrow, by our tests."], "values": {"mean_charges_e": {"Cs": 0.86, "Rb": 0.88, "Se": 1.92, "O": -1.22}, "mean_basin_volumes_Å3": {"Cs": 36.2, "Rb": 23.4, "Se": 21.1, "O": 17.4}}, "structure": {"cell": {"a": 6.447, "c": 7.745}, "sites": [["Cs", "1a", 0, 0, 0], ["Cs", "2d", "1/3", "2/3", 0.3447], ["Rb", "1b", 0, 0, 0.5], ["Se", "2d", "1/3", "2/3", 0.8143], ["O", "6i", 0.1959, 0.8041, 0.7212]], "relaxed_in": "r²SCAN+rVV10", "starting_structure": "a calculated one from the Alexandria database"}, "ground_state": {"method": "r²SCAN+rVV10", "program": "our DFT code", "energy_above_hull_meV_per_atom": 0, "magnetic_order": "none"}, "run_times": {"this_property": ["Our DFT code, r²SCAN+rVV10 single point with Bader charges (12 atoms, 144 k-points): 28 s on 4 vCPUs (Intel Xeon)."]}}